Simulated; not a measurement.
{"step": "Rh(MeCp)(chd)* → Rh(MeCp)* + chd*", "covered_by": "CO*, 13 in the cell, or 7.3 a nm²", "abbreviations": {"MeCp": "methylcyclopentadienyl, C6H7", "chd": "1,3-cyclohexadiene, C6H8"}, "face": "Rh(211)", "about": "Part of a network of reactions for the thermal atomic layer deposition of Rh on itself. The slab was cut from the crystal at rev-vdW-DF2's lattice (a = 3.811 Å), and is 8.4 Å thick, with its lowest 50% of atoms held. It has (111) terraces three atoms wide, between (100) steps. In rev-vdW-DF2's tests of this slab with Cl, CO and an adatom, a finer k-mesh than the energies' moved an energy of adsorption by up to 0.02 eV (1.3%), a wider cell (where the site was the same) by 0.006 eV (0.4%), and more held layers by 0.03 eV (1.7%), where the percentages are of those energies' mean size. The clean slab has no moment in rev-vdW-DF2, but r²SCAN+rVV10 has a magnetic state that is 2 meV an atom lower, which isn't used.", "method": "Plane-wave PAW DFT in our DFT code. rev-vdW-DF2 made the structures and vibrations, from starts that learned potentials proposed, and r²SCAN+rVV10, optB88-vdW and RPBE are single points on those structures. optB88-vdW is close kin to rev-vdW-DF2, so their agreement shows little. RPBE has no dispersion, so it binds large fragments too weakly, to the slab and to each other. A star marks what is adsorbed. Energies are electronic, with no zero-point energy unless they say so. PET-MAD ran with D3 dispersion. The slab is Rh120, with its lowest 60 atoms held, in a cell of 1.78 nm² by 27.5 Å, with a dipole correction. Its k-mesh is 2×2 shifted for structures and 2×2 shifted for energies, which are extrapolated from a Gaussian smearing of 0.2 eV. Each energy had a search for lower electronic states. rev-vdW-DF2's also tested for a magnet, and the other methods have spin only where it found one. In a bond or a structure the slab's atoms are marked (s) and the layer's (l), and z is from the slab's highest atom under the layer alone. Atoms count as bonded within 1.22 times the sum of their covalent radii plus 0.1 Å, and hollows of different stacking aren't told apart. Wavenumbers are with the slab held still, so by the reduced mass the stretch of a bond to one of its atoms is too low, by up to about half where that atom is much the lighter. The layer is held still too, so the stretch of a heavy atom's bond to one of its light atoms can be several times too low. The layer's copies are spectators, and whatever the equation names is added to them. Every structure has that same count, which stay whole on the slab but are arranged anew, and its energy is taken against the layer alone, as its own search arranged it, which needn't be the lowest way. What is added can squeeze the spectators into the rest of a small cell, which can cost more than on a wide face at this coverage. Only a metal atom that is added, bare or in a complex, may bond to spectators, and not if one of its ligands is their like. Any other bond to one counts as another species, and so as another step. Whether such a layer would form, or last at a process's temperature, isn't tested here. Each reactant and product is at its lowest found, in a cell of its own with the whole layer. But Rh(MeCp)(chd)* was sought by landing the free molecule, so a lower form may lie behind a barrier. A path may pass through such a form, and the values still count from the given one.", "the_layer_alone_in_rev-vdW-DF2": {"copies_by_their_bonds": {"C to 2 Rh": 9, "C to 3 Rh": 4}}, "search": "The learned potential PET-MAD began 32 scans, tried tops in 80 further arrangements of the spectators, and refined the lowest. DFT tried 3 of its lowest paths, and a lower one may exist. Moves between sites, of the spectators too, are taken to be faster than the step.", "known_errors": ["Against 15 barriers of small molecules on Ru, Rh, Ir and NiAl, derived from measurements (three are those of functionals that match molecular beams, one of them RPBE), the mean absolute error was 0.41 eV (46% of the mean size) in rev-vdW-DF2, 0.50 (55%) in r²SCAN+rVV10, 0.35 (39%) in optB88-vdW and 0.16 (18%) in RPBE. On average rev-vdW-DF2 put the 7 from the gas 0.56 eV (77%) too low, the 5 splittings on the surface 0.29 eV (31%) too low and the 3 recombinations 0.28 eV (22%) too high. In rev-vdW-DF2, 29 differences between them of over 0.2 eV (0.87 on average) were 58% off, and 86% had the right sign. So rev-vdW-DF2 missed our pass mark (0.2 eV and 25%, with differences under 50% off and 85% right in sign). RPBE met it. Trends between faces are barely tested. No measured case had a halogen, a precursor or a large ligand, or was on Mo or a silicide.", "In all 26 whole reactions that were checked against tabulated enthalpies (of metal halides, carbonyls and RuO₄), all four methods put the way from the gaseous precursor to the film too far uphill, by a mean 1.6 to 1.9 eV a molecule (47% to 57% of the mean size). Their spread doesn't show this error, and how it's shared among the steps is unknown.", "That check is of clean faces. Among spectators only two values were checked, water's binding among O on Ru and CO's barrier to burning among O on Rh (with 0.44 of a layer, against the measured 0.5), and the mean absolute error was 0.18 eV (20% of the mean size) in rev-vdW-DF2, 0.33 (37%) in r²SCAN+rVV10, 0.18 (21%) in optB88-vdW and 0.27 (30%) in RPBE. These are too few for a pass.", "A lower arrangement may exist. A fragment that is no step's reactant has seldom had such a start.", "Of 161 random states and tops on covered faces, a search twice as long from another seed found one lower by over 0.1 eV for 29 (18%), by 1.12 eV at most, and only a higher one for 25. It found one for 1 of the 2 that had none.", "In 14 random cases with no spin in the narrower cells, VASP's r²SCAN+rVV10 gave the saddles' heights over their two ends within 0.008 eV of this program's on average (1.0% of their mean size), and 0.04 eV at worst."], "outcome": "The top is a saddle that was converged on DFT's forces, with a negative curvature along its mode. DFT relaxations from its two sides gave the structures before and after it. Those could stop at 0.05 eV/Å, so either may be a shelf and no true minimum. The saddle's mode hardly changes the reacting Rh–C distance, so it's mainly another motion, such as a turn, a slide or an approach to the slab.", "top_above_the_reactants_eV": {"covered": {"rev-vdW-DF2": 1.58, "r²SCAN+rVV10": 1.54, "optB88-vdW": 1.66, "RPBE": 2.55, "range": "1.01 eV, 55% of their mean size (0.12 eV without RPBE)"}, "clean": {"rev-vdW-DF2": 0.25, "r²SCAN+rVV10": 0.36, "optB88-vdW": 0.22, "RPBE": -0.08}}, "top_above_the_free_molecule_eV": {"covered": {"rev-vdW-DF2": -0.8, "r²SCAN+rVV10": -1.37, "optB88-vdW": -0.91, "RPBE": 3.69, "range": "5.06 eV, 299% of their mean size (0.57 eV without RPBE)", "signs": "differ, but only by RPBE's"}, "clean": {"rev-vdW-DF2": -3.06, "r²SCAN+rVV10": -3.59, "optB88-vdW": -3.01, "RPBE": -0.05}}, "rise_of_the_top_from_the_clean_face_eV": {"rev-vdW-DF2": 2.25, "r²SCAN+rVV10": 2.22, "optB88-vdW": 2.1, "RPBE": 3.73, "range": "1.63 eV, 63% of their mean size (0.15 eV without RPBE)", "signs": "agree"}, "entrance": "PET-MAD pressed the molecule through the layer onto the slab and lifted it off in several ways, and DFT relaxed only the highest point of the lowest one or two, with the height of its centre held and springs that keep its bonds from stretching far, which can raise it. A point whose layer then moved by over 0.8 Å is passed over, so the easiest way in may be lower. It lay 5.3 Å from the slab, and at -0.62 eV against the free molecule in rev-vdW-DF2. So no clear barrier over the gas was seen, but the potential may hide one further in. The layer moved by up to 0.3 Å in that relaxation, so a point further in may lie higher.", "rates": {"about": "By transition-state theory, at kT/h over the highest in free energy of the top and the two sides, with no tunnelling, diffusion or count of equivalent paths. Where two fragments meet, a constant is per site, and is to be multiplied by both coverages. The adsorbate's atoms vibrate harmonically on a rigid slab, with imaginary modes and those under 50 cm⁻¹ raised to that, which understates the entropy of what is loosely bound. They leave out the layer's own vibrations and the entropy of its arrangements. The products apart have no energy here, so no rise to them is counted.", "°C": [200, 300, 400], "forward": {"rev-vdW-DF2_zero_point_change_to_the_top_eV": -0.09, "rev-vdW-DF2_prefactor_over_the_top_at_300_°C_per_s": "1.8e+12", "log10_rate_constant_per_s": {"rev-vdW-DF2": [-3.7, -0.9, 1.1], "r²SCAN+rVV10": [-3.2, -0.5, 1.4], "optB88-vdW": [-4.5, -1.6, 0.5], "RPBE": [-14.0, -9.4, -6.2], "range": [10.8, 8.9, 7.6], "range_without_RPBE": [1.3, 1.1, 0.9]}}, "from_the_gas": {"about": "Of an ideal gas that is trapped at every collision, and then either leaves or takes this step, on 15 sites a nm². It assumes a free way to where the path begins, which may be a ready hole in the layer, so the real chance may be orders of magnitude lower.", "collisions_per_site_and_s_at_10_Pa": [5000.0, 4500.0, 4200.0], "log10_chance_per_collision_if_the_way_in_is_free": {"rev-vdW-DF2": [0.0, -0.1, -0.4], "r²SCAN+rVV10": [0.0, 0.0, 0.0], "optB88-vdW": [0.0, 0.0, -0.1], "RPBE": [-45.6, -38.7, -33.8], "range": [45.6, 38.7, 33.8], "range_without_RPBE": [0.0, 0.1, 0.4]}}}, "in_rev-vdW-DF2": {"apart": {"Rh(MeCp)(chd)*": "Rh to 3 Rh; C to 1 Rh (×3)"}, "along_the_path": {"before": {"eV_against_the_top_on_the_structures_mesh": -1.15, "parting_Rh1–C27_Å": 2.23, "bonded": "Rh to 5 Rh; C to 1 Rh (×4)"}, "top": {"eV_against_the_top_on_the_structures_mesh": 0.0, "parting_Rh1–C27_Å": 3.35, "bonded": "Rh to 5 Rh; C to 1 Rh (×5)"}, "after": {"eV_against_the_top_on_the_structures_mesh": -0.05, "parting_Rh1–C27_Å": 3.38, "bonded": "Rh to 6 Rh; C to 1 Rh (×6)"}}, "at_the_top": {"bonds_to_the_slab_Å": {"Rh1–Rh(s)": [2.57, 2.58, 2.62, 2.67, 2.72], "C6–Rh(s)": [2.08], "C7–Rh(s)": [2.19], "C11–Rh(s)": [2.13], "C13–Rh(s)": [2.27], "C27–Rh(s)": [2.53]}, "own_bonds_Å": {"C2–C6": 1.52, "C6–C7": 1.48, "Rh1–C9": 2.07, "C7–C9": 1.48, "C9–C11": 1.49, "C6–C13": 1.49, "C11–C13": 1.47, "C15–C17": 1.44, "C17–C19": 1.36, "C19–C21": 1.48, "C21–H23": 1.15, "C21–C24": 1.52, "C15–C27": 1.39, "C24–C27": 1.5}, "bader_charge_e": 0.37, "bader_charges_e": {"Rh1": 0.14, "C2": 0.02, "C6": -0.07, "C7": -0.1, "C9": -0.09, "C11": -0.1, "C13": -0.1, "C15": -0.05, "C17": -0.01, "C19": -0.01, "C21": 0.02, "C24": 0.04, "C27": -0.08}, "work_function_eV": {"the_layer_alone": 6.81, "with_it": 5.72}, "wavenumbers_cm-1": "41 74 87 90 112 127 137 139 146 173 182 186 214 227 252 294 301 326 381 410 476 516 543 546 565 647 669 720 729 746 766 820 830 846 864 887 934 937 957 959 963 969 981 983 987 996 1033 1069 1074 1101 1127 1158 1187 1203 1210 1220 1262 1291 1310 1311 1337 1349 1354 1395 1408 1414 1422 1480 1568 2391 2860 2901 2934 2971 2993 3003 3029 3050 3052 3088 3113 3127 3148 3234", "to_the_nearest_spectators_Å": ["H28–C(l) 2.04", "H14–O(l) 2.06", "H26–O(l) 2.47"], "structure_Å": "Rh1 0.00 0.00 0.57; C2 -2.45 4.30 2.59; H3 -1.77 4.27 3.46; H4 -3.42 3.88 2.91; H5 -2.58 5.35 2.32; C6 -1.82 3.49 1.47; C7 -1.58 2.06 1.73; H8 -2.11 1.61 2.57; C9 -0.12 1.79 1.60; H10 0.38 1.36 2.48; C11 0.52 3.03 1.07; H12 1.39 3.38 1.64; C13 -0.56 4.01 0.86; H14 -0.33 5.04 1.13; C15 1.93 -3.15 1.99; H16 2.67 -3.87 1.63; C17 0.76 -3.66 2.65; H18 0.63 -4.74 2.69; C19 -0.09 -2.84 3.32; H20 -0.94 -3.25 3.87; C21 0.08 -1.37 3.24; H22 -0.46 -0.83 4.03; H23 -0.45 -1.05 2.27; C24 1.55 -0.99 3.16; H25 2.04 -1.21 4.13; H26 1.72 0.09 3.00; C27 2.31 -1.83 2.18; H28 3.35 -1.56 2.08; Rh(s) -0.35 1.41 -1.61; Rh(s) 0.15 -1.25 -1.68; Rh(s) 2.04 0.53 -0.89; Rh(s) -2.45 1.03 0.01; Rh(s) -1.99 -1.68 -0.01; Rh(s) -3.11 3.61 -0.15; Rh(s) 1.47 3.14 -0.83; Rh(s) -0.91 4.04 -1.38; Rh(s) 2.30 -2.08 -0.34; C(l) 5.26 -1.55 1.38; O(l) -0.76 7.04 1.35; O(l) 3.97 1.01 2.60"}}, "notes": ["On the clean face, the reactants are still whole on both sides of the saddle, so it only changes how they're bound.", "The two faces' tops are bound in unlike ways, so their difference includes a change of path.", "Where a top lies below the reactants or the products, the barrier is only the rise to the higher of those.", "In RPBE the reactant lies above the free molecule at this structure, so barriers and rates from that state mean little there."], "doubts": ["Some of these results are doubtful; see the notes after them."], "notes_on_the_results": {"doubts": ["Rh(MeCp)(chd)* on the clean face has a ring that lies on the slab, and holds its Rh by only one carbon, so it's well on the way to splitting.", "On a rigid slab the saddle has no imaginary mode, so its lowest one is left out of the rates."]}, "run_times": ["a search for a fragment's layers with the learned potential PET-MAD (192 atoms): 8,826 s on 16 vCPUs (AMD EPYC).", "anneals by molecular dynamics, and relaxations with a learned potential, and not DFT (146 atoms): 90 s on one shared H100.", "relaxations with a learned potential, and not DFT (146 atoms): 2 s on one shared H100.", "rev-vdW-DF2 relaxation of a slab in our DFT code, 5 runs (146 atoms): 480 to 1,630 s each on 16 vCPUs (AMD EPYC, Intel Xeon).", "rev-vdW-DF2 single point on a slab in our DFT code, with a search for lower electronic states, 4 runs (146 to 174 atoms): 110 to 792 s each on 16 vCPUs (AMD EPYC).", "a search for a fragment's poses with the learned potential PET-MAD (148 atoms): 2,821 s on 16 vCPUs (AMD EPYC).", "a search for a step's saddles with the learned potential PET-MAD, 2 runs (148 to 174 atoms): 3,860 to 4,913 s each on 16 vCPUs (Intel Xeon).", "a search for a fragment's poses among spectators with the learned potential PET-MAD (174 atoms): 2,125 s on 16 vCPUs (AMD EPYC).", "rev-vdW-DF2 search for a saddle and its ends in our DFT code, with the learned potential PET-MAD choosing the steps, 2 runs (174 atoms): 3,649 to 10,318 s each on 16 vCPUs (AMD EPYC, Intel Xeon).", "r²SCAN+rVV10 single point on a slab in our DFT code, with a search for lower electronic states, 2 runs (146 to 174 atoms): 307 to 706 s each on 16 vCPUs (AMD EPYC, Intel Xeon).", "optB88-vdW single point on a slab in our DFT code, with a search for lower electronic states, 2 runs (146 to 174 atoms): 131 to 132 s each on 16 vCPUs (AMD EPYC).", "RPBE single point on a slab in our DFT code, with a search for lower electronic states, 2 runs (146 to 174 atoms): 119 to 243 s each on 16 vCPUs (AMD EPYC, Intel Xeon).", "rev-vdW-DF2 relaxation of a held top in our DFT code, with the learned potential PET-MAD choosing the steps (174 atoms): 1,443 s on 16 vCPUs (Intel Xeon).", "rev-vdW-DF2 force constants of an adsorbate by finite differences in our DFT code, 5 runs (174 atoms): 2,289 to 8,325 s each on 16 vCPUs (AMD EPYC, Intel Xeon)."]}